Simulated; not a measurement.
{"formula": "PdIn", "space_group": "Pm-3m", "property": "dilute substitutional solute", "of": {"solute": "As"}, "method": {"name": "r²SCAN supercell, relaxed in a fixed cell and corrected for its strain", "program": "dft", "known_error": "In pure non-magnetic metals, plain r²SCAN missed 22 measured heats of solution by 0.13 eV on average and up to 0.5, 32 changes of volume by 0.6 Å³ and up to 3.8, with transition metals' the worst, and 18 bindings with a vacancy by 0.07 eV and up to 0.2, and all three heats at saturation were 0.3 to 0.7 eV too high; no compound was checked."}, "notes": ["One atom of As took the place of one of In or Pd in a supercell of 54 atoms that repeats every 9.8 Å, and the atoms were relaxed in the fixed cell. Each of two unlike sites was calculated.", "The remaining notes are on the crystal's structure and ground state.", "A real form can lie above another if it is made at high pressure or temperature. DFT can also misrank two forms, as r²SCAN puts rutile above anatase, and hcp Co above bcc."], "caution": "The crystal's structure or ground state is in some doubt; see the notes after the results.", "structure": {"cell": {"a": 3.267}, "sites": [["Pd", "1a", 0, 0, 0], ["In", "1b", 0.5, 0.5, 0.5]], "relaxed_in": "r²SCAN", "starting_structure": "a calculated one from the Materials Project"}, "values": {"replaces": "In", "heat_of_solution_from_its_element_eV": 0.51, "chemical_potential_of_the_replaced_atom_for_that_heat_from_its_element_eV": -0.49, "heat_of_solution_at_saturation_eV": 0.8, "change_of_volume_Å3_per_solute_atom": 0.8, "strongest_binding_with_a_neighbouring_vacancy_that_is_not_rare_at_that_chemical_potential_eV": 0.04, "that_vacancy_is_of": "Pd"}, "ground_state": {"method": "r²SCAN", "program": "dft", "energy_above_hull_meV_per_atom": 6, "magnetic_order": "none"}, "notes_on_the_results": {"notes": ["Its heat of solution on In is 0.51 eV, counted from black As (space group Cmce, not its usual form). That is for the growth of the host that favours the solute most, with a chemical potential, counted from the element at 0 K, of −0.49 eV for In, in equilibrium with solid Pd₁₃In₉ (structure by analogy) and solid Pd₂In₃ from the Materials Project. The heat would be 1.67 eV on Pd, in the growth that favours each. At saturation the heat on In is 0.80 eV, with chemical potentials, counted from the elements at 0 K, of −0.29 eV for As and −0.49 eV for In, in equilibrium with solid Pd₁₃In₉ (structure by analogy), solid Pd₂In₃ from the Materials Project and solid InAs from the Materials Project. That heat depends on how stable solid Pd₁₃In₉ really is, for which only a predicted structure was used. The higher the heat at saturation, the less dissolves.", "With the As on In, relaxing moves the nearest atoms: 8 Pd by 0.09 Å outwards; 6 In by 0.07 Å inwards. The As stays on the site, and as nearest neighbours has 8 Pd at 2.92 Å and 6 In at 3.19 Å. By the cell's stress and the host's bulk modulus, each atom of As would swell the crystal by 0.8 Å³, or 5% of a mean atom's volume. This state has no moments, and no run started with one on the solute.", "On Pd the As would change the volume by +8.6 Å³, and has 8 In at 2.90 Å and 6 Pd at 3.32 Å.", "Its binding energy with a vacancy of Pd at 2.83 Å is 0.04 eV, so they attract. There the As, which is on In, moves 0.02 Å away from the empty site. With other neighbours it is −0.01 eV for In at 3.27 Å. Each is counted from the solute and the vacancy in cells of their own, with every cell corrected for its strain. A lone vacancy takes 0.14 eV on Pd and 0.89 eV on In, in the growth for which the heat of solution is given. A kind that takes over 0.3 eV more than the cheapest is rare, and its binding doesn't count.", "No site between the atoms was calculated. Each cell was relaxed again after the As, or a lone vacancy's neighbour, had been pushed 0.3 Å off its place, so that no symmetry could hold it. That gained no more than 0.02 eV. A lower form may still have been missed. Zero-point motion and the entropy of vibrations are left out.", "The remaining notes are on the crystal's structure and ground state.", "Another structure of this formula, one built by analogy with a form of PdAl, in space group P2_13, lies 6 meV per atom below the crystal."]}, "run_times": {"this_property": ["Choice of a supercell: 4 s on 16 vCPUs (AMD EPYC).", "r²SCAN single point (2 atoms, 6,912 k-points): 6 s on 4 vCPUs (AMD EPYC).", "r²SCAN single point, 2 runs (2 atoms, 6,912 k-points): 7 to 9 s each on 4 vCPUs (AMD EPYC).", "r²SCAN single point, 12 runs: from 14 s (54 atoms, 3×3×3 k-mesh, spin-polarised) to 3.1 min (53 atoms, 256 k-points) on 16 vCPUs, summing to 11 min.", "r²SCAN relaxation in a fixed cell, 18 runs (3×3×3 k-mesh): from 12 s (54 atoms, 4 steps) to 3.3 min (54 atoms, 5 steps) on 16 vCPUs, summing to 16 min.", "Together these used 7.3 vCPU-hours.", "Its runs, timed or not, include those on the perfect crystal, but not any shared ones behind its elements' energies and its competing phases."]}}